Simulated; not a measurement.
{"step": "TaH2(Cp)* → TaH2* + (Cp)*", "abbreviations": {"Cp": "cyclopentadienyl, C5H5"}, "face": "TaSi₂(10-12)", "about": "Part of a network of reactions for the thermal atomic layer deposition of TaSi2 on itself. The slab was cut from the crystal at rev-vdW-DF2's lattice (a = 4.800, c = 6.586 Å), and is 7.6 Å thick, with its lowest 52% of atoms held and Si outermost. In rev-vdW-DF2 it had the lowest surface energy of 24 endings of 6 low-index faces that aren't polar, each in its smallest cell, at chemical potentials midway between those of the film's equilibria with its two neighbouring solids. In rev-vdW-DF2's tests of this slab with Cl, CO and an adatom, a finer k-mesh than the energies' moved an energy of adsorption by up to 0.009 eV (0.6%), a wider cell (where the site was the same) by 0.01 eV (0.7%), and more held layers by 0.06 eV (3.8%), where the percentages are of those energies' mean size.", "method": "Plane-wave PAW DFT in our DFT code. rev-vdW-DF2 made the structures and vibrations, from starts that learned potentials proposed, and r²SCAN+rVV10, optB88-vdW and RPBE are single points on those structures. optB88-vdW is close kin to rev-vdW-DF2, so their agreement shows little, and RPBE has no dispersion, so it binds large fragments too weakly. A star marks what is adsorbed. Each fragment is alone in its cell on a clean face, where a film that grows is crowded and rough. Energies are electronic, with no zero-point energy unless they say so. The slab is Ta27Si60, with its lowest 45 atoms held, in a cell of 1.53 nm² by 25 Å, with a dipole correction. Its k-mesh is 2×2 shifted for structures and 3×3 shifted for energies, which are extrapolated from a Gaussian smearing of 0.2 eV. Each energy had a search for lower electronic states. rev-vdW-DF2's also tested for a magnet, and the other methods have spin only where it found one. Wavenumbers are with the slab held still, so by the reduced mass the stretch of a bond to one of its atoms is too low, by up to about half where that atom is much the lighter. Reactants and products are each at their lowest found, and apart, from runs that aren't among those timed here. Atoms count as bonded within 1.22 times the sum of their covalent radii plus 0.1 Å, and hollows of different stacking aren't told apart.", "search": "The learned potential PET-MAD began 64 scans, and refined the lowest, which it also tried at 24 other places. Another learned potential climbed from 32 copies of the lowest tops. A second search began from a low pose of TaH2(Cp)* that DFT had relaxed. DFT tried 3 of the lowest paths, and a lower one may exist. Moves between sites and conformers are taken to be faster than the step. One calculator jumped between all these structures, which is the likely cause of any warning on its trajectory's energy.", "known_errors": ["Against 15 barriers of small molecules on Ru, Rh, Ir and NiAl, derived from measurements (three are those of functionals that match molecular beams, one of them RPBE), the mean absolute error was 0.41 eV (46% of the mean size) in rev-vdW-DF2, 0.50 (55%) in r²SCAN+rVV10, 0.35 (39%) in optB88-vdW and 0.16 (18%) in RPBE. On average rev-vdW-DF2 put the 7 from the gas 0.56 eV (77%) too low, the 5 splittings on the surface 0.29 eV (31%) too low and the 3 recombinations 0.28 eV (22%) too high. In rev-vdW-DF2, 29 differences between them of over 0.2 eV (0.87 on average) were 58% off, and 86% had the right sign. So rev-vdW-DF2 missed our pass mark (0.2 eV and 25%, with differences under 50% off and 85% right in sign). RPBE met it. Trends between faces are barely tested. No measured case had a halogen, a precursor or a large ligand, or was on Mo or a silicide.", "In all 26 whole reactions that were checked against tabulated enthalpies (of metal halides, carbonyls and RuO₄), all four methods put the way from the gaseous precursor to the film too far uphill, by a mean 1.6 to 1.9 eV a molecule (47% to 57% of the mean size). Their spread doesn't show this error, and how it's shared among the steps is unknown.", "A random 162 steps were searched again on PET-MAD alone, about three times as hard and from another seed. In rev-vdW-DF2 its top was over 0.1 eV lower (about 14% of a typical barrier) in 24, and that much higher in 11. Only 10 of the lower ones were converged saddles that lead to the products, and those were at most 0.5 eV lower.", "As a test of the program alone, VASP made r²SCAN+rVV10 single points on the same structures for 1099 steps of smaller fragments without spin. Its barriers differed from our DFT code's by a mean 0.004 eV (0.6% of their mean size), and by at most 0.03."], "outcome": "On the lowest proposed path DFT couldn't converge this step's saddle, so the barrier is only an estimate, which may be too high or too low. The top is no stationary point: DFT relaxed it with its reacting coordinates held where PET-MAD's path was highest, and with springs on any other bond within the adsorbate that was about to part. Its distances from the slab were held too, as a first relaxation slid away from that point or was otherwise unsound. ", "reaction_energy_eV": {"rev-vdW-DF2": 1.97, "r²SCAN+rVV10": 2.05, "optB88-vdW": 1.95, "RPBE": 2.09, "range": "0.14 eV, 7% of their mean size (0.10 eV without RPBE)", "signs": "agree"}, "in_rev-vdW-DF2": {"apart": {"TaH2(Cp)*": "Ta to 3 Si and 3 Ta; H to 2 Ta; H to 1 Ta", "TaH2*": "Ta to 3 Si and 3 Ta; H to 1 Ta (×2)", "(Cp)*": "C to 1 Ta (×2); C to 1 Si"}, "at_the_top": {"bonds_to_the_slab_Å": {"Ta1–Si(s)": [2.48, 2.52, 2.58], "Ta1–Ta(s)": [2.83, 2.89, 3.07], "C2–Si(s)": [2.24], "H12–Ta(s)": [1.89], "H13–Ta(s)": [1.93]}, "own_bonds_Å": {"Ta1–C2": 2.5, "Ta1–H3": 2.27, "C2–C4": 1.46, "C4–C6": 1.38, "C6–C8": 1.44, "C2–C10": 1.48, "C8–C10": 1.38, "Ta1–H12": 1.92, "Ta1–H13": 1.94}, "bader_charge_e": -0.41, "bader_charges_e": {"Ta1": 1.05, "C2": -0.4, "C4": -0.06, "C6": -0.04, "C8": -0.03, "C10": -0.1}, "work_function_eV": {"clean": 4.94, "with_it": 4.54}, "d_band_centre_of_the_bonded_atoms_when_clean_eV": 0.61, "largest_move_of_a_slab_atom_Å": 1.33, "wavenumbers_cm-1": "101i 56 64 89 104 110 146 177 205 312 536 566 669 697 719 791 799 846 869 891 907 980 1032 1061 1096 1170 1192 1197 1265 1277 1364 1392 1482 1495 2762 3113 3122 3134 3141", "structure_Å": "Ta1 0.00 0.00 0.38; C2 -0.17 -1.70 2.20; H3 -0.09 -0.64 2.56; C4 -1.42 -2.40 2.50; H5 -2.41 -2.00 2.28; C6 -1.13 -3.65 2.99; H7 -1.85 -4.42 3.23; C8 0.30 -3.77 3.12; H9 0.82 -4.65 3.49; C10 0.90 -2.61 2.67; H11 1.96 -2.37 2.65; H12 0.33 1.89 0.40; H13 1.79 -0.39 1.02; Si(s) 0.37 -0.47 -2.07; Ta(s) 1.30 1.94 -1.23; Ta(s) -1.98 -1.67 -1.27; Ta(s) 2.53 -0.93 -0.68; Si(s) -2.46 0.62 -0.11; Si(s) 0.20 -2.45 0.13"}}, "notes": ["Another path has a saddle in rev-vdW-DF2, at +0.82 eV from this top."], "doubts": ["Some of these results are doubtful; see the notes after them."], "notes_on_the_results": {"doubts": ["TaH2(Cp)* moves an atom of the slab by 1.53 Å, so it doesn't simply lie on the face as that was cut.", "TaH2* moves an atom of the slab by 1.26 Å, so it doesn't simply lie on the face as that was cut.", "The top moves an atom of the slab by 1.33 Å, so it doesn't simply lie on the face as that was cut."]}, "run_times": ["a search for a fragment's poses with the learned potential PET-MAD (100 atoms): 741 s on 16 vCPUs (Intel Xeon).", "a search for a step's saddles with the learned potential PET-MAD, 2 runs (100 atoms): 2,024 to 4,607 s each on 16 vCPUs (AMD EPYC).", "rev-vdW-DF2 search for a saddle and its ends in our DFT code, with the learned potential PET-MAD choosing the steps, 4 runs (100 atoms): 1,415 to 4,045 s each on 16 vCPUs (AMD EPYC, Intel Xeon).", "rev-vdW-DF2 relaxation of a slab in our DFT code (87 atoms): 36 s on 16 vCPUs (AMD EPYC).", "rev-vdW-DF2 single point on a slab in our DFT code, with a search for lower electronic states, 3 runs (87 to 100 atoms): 24 to 736 s each on 16 vCPUs (AMD EPYC, Intel Xeon).", "r²SCAN+rVV10 single point on a slab in our DFT code, with a search for lower electronic states, 2 runs (87 to 100 atoms): 135 to 969 s each on 16 vCPUs (AMD EPYC, Intel Xeon).", "optB88-vdW single point on a slab in our DFT code, with a search for lower electronic states, 2 runs (87 to 100 atoms): 43 to 106 s each on 16 vCPUs (AMD EPYC).", "RPBE single point on a slab in our DFT code, with a search for lower electronic states, 2 runs (87 to 100 atoms): 48 to 80 s each on 16 vCPUs (AMD EPYC, Intel Xeon).", "searches for saddles and their ends with a learned potential, and not DFT (100 atoms): 26 s on one shared H100.", "rev-vdW-DF2 relaxation of a held top in our DFT code, with the learned potential PET-MAD choosing the steps (100 atoms): 173 s on 16 vCPUs (Intel Xeon).", "rev-vdW-DF2 force constants of an adsorbate by finite differences in our DFT code, 3 runs (100 atoms): 458 to 690 s each on 16 vCPUs (AMD EPYC)."]}